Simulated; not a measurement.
{"formula": "MgPtAuZn", "space_group": "I-4m2", "property": "electric field gradients and quadrupole couplings", "method": {"name": "r²SCAN", "program": "dft", "known_error": "These runs use's own PAW data, which differ from the ground state's."}, "notes": ["The gradients are for atoms at rest. Vzz is the tensor's principal value of largest size. A coupling is the size of eQVzz/h, for the isotope's tabulated quadrupole moment Q (Stone, IAEA, INDC(NDS)-0833, 2021).", "Spin–orbit coupling is left out, which can move the gradients at and beside Pt and Au. In our tests it moved some heavy elements' by next to nothing, and Bi's in Bi₂Se₃ by over half.", "We haven't compared a gradient at Pt with measurement, so the known error doesn't cover it."], "caution": "Some of these results are doubtful; see the notes after them.", "values": {"sites": {"Mg": {"Vzz_1e21_V_per_m2": -0.6, "asymmetry": 0.0, "isotope": "25Mg", "quadrupole_coupling_size_MHz": 2.88, "highest_NQR_line_MHz": 0.864}, "Pt": {"Vzz_1e21_V_per_m2": 7.34, "asymmetry": 0.0}, "Au": {"Vzz_1e21_V_per_m2": 17.5, "asymmetry": 0.0, "Vzz_axis": "along c", "isotope": "197Au", "quadrupole_coupling_size_MHz": 231, "highest_NQR_line_MHz": 115}, "Zn": {"Vzz_1e21_V_per_m2": -1.7, "asymmetry": 0.0, "isotope": "67Zn", "quadrupole_coupling_size_MHz": 5.02, "highest_NQR_line_MHz": 1.51}}}, "structure": {"cell": {"a": 4.085, "c": 7.424}, "sites": [["Mg", "2a", 0, 0, 0], ["Pt", "2c", 0, 0.5, 0.25], ["Au", "2d", 0, 0.5, 0.75], ["Zn", "2b", 0, 0, 0.5]], "relaxed_in": "r²SCAN", "starting_structure": "a calculated one from the Alexandria database"}, "ground_state": {"method": "r²SCAN", "program": "dft", "energy_above_hull_meV_per_atom": 50, "magnetic_order": "none"}, "notes_on_the_results": {"notes": ["By Löwdin's projections in the DFT code, Au's d orbitals hold 9.75 electrons, and dxy + dx²−y² − (dxz + dyz)/2 − dz² is −0.04, with z along the axis of Vzz. These counts move charge from anions to cations, so they compare only between sites with like neighbours, and to about 0.03 electron. A positive imbalance makes Vzz more positive, but uneven p orbitals, which aren't counted, often outweigh it.", "The gradient at Pt is what is left of large parts that cancel.", "The gradient at Au is less sure than the known error says. Those of linear gold(I) were 11 to 38% too small, and those of square-planar gold(III) up to 1.9 mm/s off, most of all where the measured one is near zero.", "At Mg, Pt and Zn, a coarser mesh of k-points may change the gradient by up to a quarter, or by 0.04 × 10²¹ V/m² where it is small."]}, "run_times": {"this_property": ["r²SCAN single point with electric field gradients (4 atoms, 16,000 k-points): 84 s on 4 vCPUs (Intel Xeon).", "r²SCAN single point with electric field gradients on a coarser k-mesh as a check (4 atoms, 6,400 k-points): 71 s on 4 vCPUs (Intel Xeon).", "r²SCAN single point (4 atoms, 3,456 k-points): 38 s on 4 vCPUs (AMD EPYC).", "Together these used 13 vCPU-minutes."]}}